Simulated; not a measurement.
{"formula": "SrLaAl3O7", "space_group": "Cmm2", "property": "Pockels effect", "method": {"name": "r²SCAN perturbation theory for χ⁽²⁾, the Raman tensors, the Born charges and the vibrations at Γ, in a clamped cell at 0 K and at low optical frequency", "program": "The DFT code, with our own scripts for combining those by Veithen, Gonze and Ghosez's formula", "known_error": "In our tests on ten bulk crystals with gaps over 1.5 eV in r²SCAN, a main entry was typically 16% from the measured one and 0.6 to 1.3 times it, but three or four times off against films of AlN and GaN, and other entries were rougher."}, "notes": ["r is in Voigt's notation, with x, y and z along a, b and c. Symmetry gives the entries that aren't listed, and all change sign in the inverted crystal.", "Each largest value is over all polarisations of the light and directions of the field. The field's sense, which isn't given, is the one that makes r positive, and its parts' signs follow that.", "A field E changes the refractive index n by −n³rE/2.", "The remaining notes are on the crystal's structure and ground state.", "The gap in r²SCAN is typically 20 to 30% too narrow, by our tests."], "structure": {"cell": {"a": 11.126, "b": 11.202, "c": 5.23}, "sites": [["Sr", "4d", 0.161, 0, 0], ["La", "4e", 0, 0.3363, 0.0176], ["Al", "4c", 0.25, 0.25, 0.5092], ["Al", "4d", 0.357, 0, 0.547], ["Al", "4e", 0, 0.1431, 0.4715], ["O", "2a", 0, 0, 0.3463], ["O", "2b", 0, 0.5, 0.6904], ["O", "4d", 0.3664, 0, 0.215], ["O", "4e", 0, 0.1496, 0.8021], ["O", "8f", 0.1238, 0.2134, 0.3189], ["O", "8f", 0.2082, 0.3742, 0.6951]], "relaxed_in": "r²SCAN", "starting_structure": "a calculated one from the Materials Project"}, "values": {"largest_r_pm_per_V": 0.36, "largest_n3r_pm_per_V": 1.96, "largest_n3r_over_the_permittivity_along_the_field_pm_per_V": 0.2, "of_the_largest_r": {"light_polarised": "at θ = 43° from z and φ = 0° from x", "field": "at θ = 72° from z and φ = 180° from x", "electrons_part_pm_per_V": 0.06, "ions_part_pm_per_V": 0.3, "clamped_permittivity_along_the_field": 10.2, "vibrations_that_give_most": [{"frequency_cm-1": 126, "part_pm_per_V": -0.27, "kinetic_energy": "57% on La, 25% on O and 16% on Al"}, {"frequency_cm-1": 144, "part_pm_per_V": 0.23, "kinetic_energy": "57% on Sr, 30% on O and 11% on Al"}, {"frequency_cm-1": 204, "part_pm_per_V": -0.19, "kinetic_energy": "63% on O, 20% on Sr and 18% on Al"}]}, "of_the_largest_n3r_over_the_permittivity": {"light_polarised": "at θ = 41° from z and φ = 0° from x", "field": "at θ = 60° from z and φ = 180° from x", "refractive_index": 1.753, "r_pm_per_V": 0.36, "electrons_part_pm_per_V": 0.06, "ions_part_pm_per_V": 0.3, "clamped_permittivity_along_the_field": 9.88, "vibrations_that_give_most": [{"frequency_cm-1": 126, "part_pm_per_V": -0.24, "kinetic_energy": "57% on La, 25% on O and 16% on Al"}, {"frequency_cm-1": 144, "part_pm_per_V": 0.21, "kinetic_energy": "57% on Sr, 30% on O and 11% on Al"}]}, "r_pm_per_V": {"r51": -0.35, "r23": 0.22, "r33": 0.18, "r42": 0.06, "r13": 0.03}, "electrons_parts_pm_per_V": {"r51": -0.07, "r23": 0.06, "r33": 0.03, "r42": 0.06, "r13": -0.07}, "ions_parts_pm_per_V": {"r51": -0.28, "r23": 0.16, "r33": 0.15, "r42": 0.0, "r13": 0.1}, "refractive_indices_for_light_polarised": {"along a": 1.743, "along b": 1.781, "along c": 1.761}}, "ground_state": {"method": "r²SCAN", "program": "dft", "energy_above_hull_meV_per_atom": 2, "magnetic_order": "none"}, "notes_on_the_results": {"notes": ["The electrons' response keeps r²SCAN's own gap, which is about 5.2 eV on its k-mesh, though a mesh can miss the band edges. The cell is clamped, as above its acoustic resonances, so the part that a piezoelectric strain adds is left out.", "The product n³r is largest for about the same light and field as r."]}, "run_times": {"this_property": ["r²SCAN DFPT Raman tensors and χ⁽²⁾ with their ground state (24 atoms, 12 k-points, 36-point k-mesh for the density and further k-points of its own for the field's response): 53 s on 16 vCPUs (AMD EPYC).", "r²SCAN DFPT Γ-point phonons, permittivity and Born charges with their ground state (24 atoms, 24 k-points, further k-points of its own for the field's response): 52 s on 16 vCPUs (AMD EPYC).", "Together these used 28 vCPU-minutes."]}}